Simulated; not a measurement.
{"fragment": "CH3CHCH", "formula": "C3H5", "face": "Mo(111)", "about": "Part of a network of reactions for the thermal atomic layer deposition of Mo on itself. The slab was cut from the crystal at rev-vdW-DF2's lattice (a = 3.149 Å), and is 9.7 Å thick, with its lowest 50% of atoms held. In rev-vdW-DF2 its surface energy is 8% above that of the lowest face that was tried, (110). In rev-vdW-DF2's tests of this slab with Cl, CO and an adatom, a finer k-mesh than the energies' moved an energy of adsorption by up to 0.03 eV (1.5%), a wider cell (where the site was the same) by 0.010 eV (0.6%), and more held layers by 0.06 eV (3.7%), where the percentages are of those energies' mean size.", "method": "Plane-wave PAW DFT. rev-vdW-DF2 made the structures and vibrations, from starts that learned potentials proposed, and r²SCAN+rVV10, optB88-vdW and RPBE are single points on those structures. optB88-vdW is close kin to rev-vdW-DF2, so their agreement shows little, and RPBE has no dispersion, so it binds large fragments too weakly. A star marks what is adsorbed. Each fragment is alone in its cell on a clean face, where a film that grows is crowded and rough. Energies are electronic, with no zero-point energy unless they say so. The slab is Mo84, with its lowest 42 atoms held, in a cell of 1.20 nm² by 27.5 Å, with a dipole correction. Its k-mesh is 2×2 shifted for structures and 3×3 shifted for energies, which are extrapolated from a Gaussian smearing of 0.2 eV. Each energy had a search for lower electronic states. rev-vdW-DF2's also tested for a magnet, and the other methods have spin only where it found one. Free molecules and solids were relaxed in rev-vdW-DF2 too, in cells and meshes of their own, and each method has one cutoff for them and the slab. Atoms count as bonded within 1.22 times the sum of their covalent radii plus 0.1 Å, and hollows of different stacking aren't told apart. Wavenumbers are with the slab held still, so by the reduced mass the stretch of a bond to one of its atoms is too low, by up to about half where that atom is much the lighter.", "search": "The learned potential PET-MAD relaxed 112 starts, which were made by docking it at random sites. It then tried 64 changes to the lowest. Another learned potential relaxed 144 more starts. DFT relaxed 5 of the proposed structures.", "known_errors": ["Against 9 binding energies of H, O and small molecules on Ru, Rh and Ir, derived from measurements, the mean absolute error was 0.33 eV (29% of the mean size) in rev-vdW-DF2, 0.49 (43%) in r²SCAN+rVV10, 0.33 (29%) in optB88-vdW and 0.29 (25%) in RPBE. In rev-vdW-DF2, all of them were too strong. RPBE's error is mostly that of NH₃ and two alkanes, which it binds too weakly or not at all. In rev-vdW-DF2, 7 differences between them of over 0.2 eV (0.61 on average) were 25% off, and 100% had the right sign. So rev-vdW-DF2 missed our pass mark (0.2 eV and 25%, with differences under 50% off and 85% right in sign). Trends between faces are barely tested. No measured case had a halogen, a precursor or a large ligand, or was on Mo or a compound.", "A random 75 early fragments were searched again, about three times as hard and from another seed. In rev-vdW-DF2 that found a state over 0.1 eV lower (3% of a mean formation energy) in 6 of them, by at most 0.8 eV. The larger ones among them had had about 50 to 65 starts on PET-MAD, where later ones have 112."], "formation_energy_eV": {"reaction": "3 CH4(g) → CH3CHCH* + 3.5 H2(g)", "rev-vdW-DF2": 1.75, "r²SCAN+rVV10": 1.9, "optB88-vdW": 1.77, "RPBE": 2.84, "range": "1.09 eV, 53% of their mean size (0.15 eV without RPBE)", "signs": "agree"}, "in_rev-vdW-DF2": {"bonded": "C to 2 Mo (×2); H to 1 Mo", "bonds_to_the_slab_Å": {"C1–Mo(s)": [2.15, 2.24], "C3–Mo(s)": [2.31, 2.37], "H4–Mo(s)": [2.12]}, "own_bonds_Å": {"C1–H2": 1.11, "C1–C3": 1.44, "C3–H4": 1.15, "C3–C5": 1.52, "C5–H6": 1.1, "C5–H7": 1.1, "C5–H8": 1.11}, "bader_charge_e": -0.86, "bader_charges_e": {"C1": -0.53, "H2": 0.01, "C3": -0.3, "H4": -0.02, "C5": -0.0, "H6": -0.0, "H7": 0.02, "H8": -0.03}, "work_function_eV": {"clean": 4.27, "with_it": 4.05}, "d_band_centre_of_the_bonded_atoms_when_clean_eV": -0.13, "largest_move_of_a_slab_atom_Å": 0.11, "wavenumbers_cm-1": "84 127 211 223 242 342 413 549 699 841 892 973 1022 1117 1162 1267 1355 1388 1417 2479 2801 2897 2925 2978", "poses_and_their_eV_above_it_on_the_structures_mesh": [["C to 2 Mo (×2); H to 1 Mo", 0.0], ["C to 3 Mo; H to 1 Mo; C to 1 Mo", 0.16], ["C to 2 Mo (×2); C to 1 Mo; H to 1 Mo", 0.18], ["C to 3 Mo; H to 1 Mo; C to 1 Mo", 0.18], ["C to 4 Mo (×2); H to 2 Mo; C to 1 Mo", 0.36]], "structure_Å": "C1 0.00 0.00 1.42; H2 0.82 0.39 2.05; C3 -1.26 0.67 1.56; H4 -2.15 -0.06 1.56; C5 -1.47 1.84 2.51; H6 -0.61 2.52 2.48; H7 -1.63 1.48 3.54; H8 -2.36 2.46 2.25; Mo(s) -0.39 0.77 -0.65; Mo(s) 0.47 -1.63 0.11; Mo(s) -2.96 1.23 0.09"}, "run_times": ["a search for a fragment's poses with the learned potential PET-MAD (92 atoms): 668 s on 16 vCPUs (Intel Xeon).", "relaxations with a learned potential, and not DFT (92 atoms): 21 s on one shared H100.", "rev-vdW-DF2 relaxation of a slab, 6 runs (84 to 92 atoms): 71 to 501 s each on 16 vCPUs (AMD EPYC, Intel Xeon).", "rev-vdW-DF2 single point on a slab, with a search for lower electronic states, 3 runs (84 to 92 atoms): 73 to 643 s each on 16 vCPUs (AMD EPYC, Intel Xeon).", "r²SCAN+rVV10 single point on a slab, with a search for lower electronic states, 2 runs (84 to 92 atoms): 220 to 842 s each on 16 vCPUs (AMD EPYC, Intel Xeon).", "optB88-vdW single point on a slab, with a search for lower electronic states, 2 runs (84 to 92 atoms): 70 to 130 s each on 16 vCPUs (AMD EPYC).", "RPBE single point on a slab, with a search for lower electronic states, 2 runs (84 to 92 atoms): 80 to 142 s each on 16 vCPUs (AMD EPYC, Intel Xeon).", "rev-vdW-DF2 force constants of an adsorbate by finite differences in the DFT code, 2 runs (92 atoms): 785 to 823 s each on 16 vCPUs (Intel Xeon)."]}